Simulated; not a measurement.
{"formula": "YPO4·2H2O", "space_group": "C2/c", "property": "orbital make-up of the electronic states", "method": {"name": "r²SCAN+rVV10, with Löwdin's projections of the states", "program": "our DFT code", "known_error": "In our tests on 61 crystals, our DFT code and VASP agreed within 0.05 eV on a centre and 1 point on a share nine times in ten, but another choice of orbitals often changes a share by 10 to 60% of itself, and typically moves a centre by 0.1 eV, or by 0.3 for an early metal's d and 0.7 for a metal's p."}, "notes": ["Our DFT code projects the states on free atoms' orbitals, made orthogonal by Löwdin's method, and our own script averages over energy, so counts and shares are approximate.", "A shell's centre is the mean energy of the middle 80% of its filled states, over all its element's atoms, and its marks are the means around their 10% and 90% points. Its count includes its share of the bonds, so a formally empty shell has one too.", "What a shell has below the lowest energy that is counted, as in the 2s bands of N, O and F, is left out, so its count can be short.", "Energies are from the valence-band top, and states are counted down to −12 eV. A shell may have gaps between its marks, so its centre is a mean and needn't be a level. Weight in a distant band can pull a mark far out, and the centre too.", "The shares of the highest filled and the lowest empty state are means over any states that are degenerate with them. Those within 0.3 eV can differ, since a flatter band nearby can outweigh that state.", "The d shell of Y is wide enough to take in part of the neighbours' states, so its weight in the filled states can be too high.", "The remaining notes are on the crystal's structure and ground state.", "The gap in r²SCAN+rVV10 is typically 20 to 30% too narrow, by our tests."], "caution": "Some of these results are doubtful; see the notes after them.", "values": {"filled_shells": {"Y 4d": {"electrons_per_atom": 1.1, "centre_eV": -3.01, "lower_mark_eV": -5.8, "upper_mark_eV": -0.7}, "H 1s": {"electrons_per_atom": 0.4, "centre_eV": -6.45, "lower_mark_eV": -7.5, "upper_mark_eV": -3.8}, "P 3p": {"electrons_per_atom": 1.0, "centre_eV": -4.52, "lower_mark_eV": -5.5, "upper_mark_eV": -2.8}, "O 2p": {"electrons_per_atom": 5.0, "centre_eV": -2.55, "lower_mark_eV": -6.3, "upper_mark_eV": -0.3}}, "shares_within_0.3_eV_of_the_valence_band_top_percent": {"O 2p": 97, "Y 4d": 1, "the rest": 1}, "shares_within_0.3_eV_of_the_conduction_band_bottom_percent": {"H 1s": 20, "Y 4d": 20, "O 2p": 3, "the rest": 56}, "shares_of_the_highest_filled_state_percent": {"O 2p": 99, "the rest": 1}, "shares_of_the_lowest_empty_state_percent": {"H 1s": 23, "Y 4d": 8, "O 2p": 2, "the rest": 67}}, "structure": {"cell": {"a": 6.136, "b": 14.89, "c": 5.551, "beta": 116.04}, "sites": [["Y", "4e", 0, 0.1697, 0.25], ["H", "8f", 0.2478, 0.0847, 0.7638], ["H", "8f", 0.2484, 0.0013, 0.5868], ["P", "4e", 0, 0.6696, 0.25], ["O", "8f", 0.0871, 0.2719, 0.5806], ["O", "8f", 0.2213, 0.0666, 0.5821], ["O", "8f", 0.2243, 0.3873, 0.922]], "relaxed_in": "r²SCAN+rVV10", "starting_structure": "a calculated one from the Materials Project"}, "ground_state": {"method": "r²SCAN+rVV10", "program": "our DFT code", "energy_above_hull_meV_per_atom": 10, "magnetic_order": "none"}, "notes_on_the_results": {"notes": ["The rest of the states lies in shells that aren't named, such as most elements' outer s, or in no orbital, as between the atoms. At the conduction-band bottom it is so large that the named shells are a poor description. Most metals' empty p shells aren't projected on, so their neighbours' counts and shares take in part of that weight."]}, "run_times": {"this_property": ["Our DFT code, r²SCAN+rVV10 single point with density of states (24 atoms, 5×5×5 k-mesh, 11×11×11 k-mesh for the density of states): 42 s on 16 vCPUs (AMD EPYC)."]}}